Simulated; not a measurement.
{"fragment": "CF2C(O)CHC(CF2)O", "formula": "C5HO2F4", "face": "Cu(111)", "about": "Part of a network of reactions for the thermal atomic layer deposition of Cu on itself. The slab was cut from the crystal at rev-vdW-DF2's lattice (a = 3.608 Å), and is 6.2 Å thick, with its lowest 50% of atoms held. In rev-vdW-DF2's tests of this slab with Cl, CO and an adatom, a finer k-mesh than the energies' moved an energy of adsorption by up to 0.02 eV (1.4%), a wider cell (where the site was the same) by 0.03 eV (2.2%), and more held layers by 0.04 eV (3.0%), where the percentages are of those energies' mean size.", "method": "Plane-wave PAW DFT. rev-vdW-DF2 made the structures and vibrations, from starts that learned potentials proposed, and r²SCAN+rVV10, optB88-vdW and RPBE are single points on those structures. optB88-vdW is close kin to rev-vdW-DF2, so their agreement shows little, and RPBE has no dispersion, so it binds large fragments too weakly. A star marks what is adsorbed. Each fragment is alone in its cell on a clean face, where a film that grows is crowded and rough. Energies are electronic, with no zero-point energy unless they say so. The slab is Cu100, with its lowest 50 atoms held, in a cell of 1.41 nm² by 22.5 Å, with a dipole correction. Its k-mesh is 2×2 shifted for structures and 3×3 shifted for energies, which are extrapolated from a Gaussian smearing of 0.2 eV. Each energy had a search for lower electronic states. rev-vdW-DF2's also tested for a magnet, and the other methods have spin only where it found one. Free molecules and solids were relaxed in rev-vdW-DF2 too, in cells and meshes of their own, and each method has one cutoff for them and the slab. Atoms count as bonded within 1.22 times the sum of their covalent radii plus 0.1 Å, and hollows of different stacking aren't told apart. Wavenumbers are with the slab held still, so by the reduced mass the stretch of a bond to one of its atoms is too low, by up to about half where that atom is much the lighter.", "search": "The learned potential PET-MAD relaxed 112 starts, which were made by docking it at random sites. It then tried 96 changes to the lowest. Another learned potential relaxed 144 more starts. DFT relaxed 4 of the proposed structures.", "known_errors": ["Against 9 binding energies of H, O and small molecules on Ru, Rh and Ir, derived from measurements, the mean absolute error was 0.33 eV (29% of the mean size) in rev-vdW-DF2, 0.49 (43%) in r²SCAN+rVV10, 0.33 (29%) in optB88-vdW and 0.29 (25%) in RPBE. In rev-vdW-DF2, all of them were too strong. RPBE's error is mostly that of NH₃ and two alkanes, which it binds too weakly or not at all. In rev-vdW-DF2, 7 differences between them of over 0.2 eV (0.61 on average) were 25% off, and 100% had the right sign. So rev-vdW-DF2 missed our pass mark (0.2 eV and 25%, with differences under 50% off and 85% right in sign). Trends between faces are barely tested. No measured case had a halogen, a precursor or a large ligand, or was on Mo or a compound.", "A random 75 early fragments were searched again, about three times as hard and from another seed. In rev-vdW-DF2 that found a state over 0.1 eV lower (3% of a mean formation energy) in 6 of them, by at most 0.8 eV. The larger ones among them had had about 50 to 65 starts on PET-MAD, where later ones have 112."], "first_starts_that_became_something_else_on_PET-MAD": {"cyclo[C(O)CF2CF2C(O)CH]*": 4, "CF2C(O)CHC(CF)O* + F*": 1, "cyclo[C(CF2)(O)CF2C(O)CH]*": 1}, "formation_energy_eV": {"reaction": "2 H2O(g) + 5 CH4(g) + 4 HF(g) → CF2C(O)CHC(CF2)O* + 13.5 H2(g)", "rev-vdW-DF2": 10.15, "r²SCAN+rVV10": 10.45, "optB88-vdW": 9.82, "RPBE": 13.18, "range": "3.36 eV, 31% of their mean size (0.63 eV without RPBE)", "signs": "agree"}, "in_rev-vdW-DF2": {"bonded": "O to 1 Cu (×2); C to 1 Cu (×3)", "bonds_to_the_slab_Å": {"O1–Cu(s)": [1.99], "C3–Cu(s)": [2.18], "O6–Cu(s)": [1.99], "C7–Cu(s)": [2.04], "C10–Cu(s)": [2.04]}, "own_bonds_Å": {"O1–C2": 1.28, "C2–C3": 1.44, "C3–C5": 1.44, "C5–O6": 1.28, "C5–C7": 1.51, "C7–F8": 1.36, "C7–F9": 1.38, "C2–C10": 1.51, "C10–F11": 1.38, "C10–F12": 1.36}, "bader_charge_e": -1.31, "bader_charges_e": {"O1": -1.1, "C2": 0.8, "C3": -0.15, "C5": 0.8, "O6": -1.1, "C7": 0.95, "F8": -0.64, "F9": -0.64, "C10": 0.95, "F11": -0.64, "F12": -0.64}, "work_function_eV": {"clean": 5.04, "with_it": 5.51}, "d_band_centre_of_the_bonded_atoms_when_clean_eV": -2.45, "largest_move_of_a_slab_atom_Å": 0.15, "wavenumbers_cm-1": "39 45 61 110 160 162 167 169 213 228 238 271 280 319 329 458 466 487 519 555 606 678 713 762 807 887 988 1023 1036 1059 1109 1177 1364 1385 1431 3096", "poses_and_their_eV_above_it_on_the_structures_mesh": [["O to 1 Cu (×2); C to 1 Cu (×3)", 0.0], ["O to 1 Cu (×2); C to 1 Cu (×3)", 0.17]], "structure_Å": "O1 0.00 0.00 2.01; C2 1.01 0.76 2.17; C3 0.98 2.20 2.22; H4 1.87 2.71 2.59; C5 -0.24 2.96 2.17; O6 -1.41 2.47 2.00; C7 -0.12 4.46 2.13; F8 -1.17 5.08 2.75; F9 1.03 4.94 2.72; C10 2.36 0.10 2.13; F11 3.36 0.84 2.73; F12 2.36 -1.13 2.74; Cu(s) -0.25 -0.03 0.03; Cu(s) 1.20 2.32 0.06; Cu(s) -1.55 2.22 0.03; Cu(s) -0.13 4.59 0.09; Cu(s) 2.49 0.02 0.10"}, "run_times": ["a search for a fragment's poses with the learned potential PET-MAD (112 atoms): 1,494 s on 16 vCPUs (Intel Xeon).", "relaxations with a learned potential, and not DFT (112 atoms): 40 s on one shared H100.", "rev-vdW-DF2 relaxation of a slab, 5 runs (100 to 112 atoms): 52 to 285 s each on 16 vCPUs (AMD EPYC, Intel Xeon).", "rev-vdW-DF2 single point on a slab, with a search for lower electronic states, 3 runs (100 to 112 atoms): 53 to 543 s each on 16 vCPUs (AMD EPYC, Intel Xeon).", "r²SCAN+rVV10 single point on a slab, with a search for lower electronic states, 2 runs (100 to 112 atoms): 388 to 930 s each on 16 vCPUs (Intel Xeon).", "optB88-vdW single point on a slab, with a search for lower electronic states, 2 runs (100 to 112 atoms): 138 to 177 s each on 16 vCPUs (Intel Xeon).", "RPBE single point on a slab, with a search for lower electronic states, 2 runs (100 to 112 atoms): 48 to 323 s each on 16 vCPUs (AMD EPYC, Intel Xeon).", "rev-vdW-DF2 force constants of an adsorbate by finite differences in the DFT code, 2 runs (112 atoms): 1,218 to 4,923 s each on 16 vCPUs (AMD EPYC, Intel Xeon)."]}